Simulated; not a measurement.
{"formula": "BaGe2", "space_group": "Pnma", "property": "large polarons", "method": {"name": "r²SCAN, by Fröhlich's model and Feynman's solution of it, from the band masses, the Born charges and the vibrations at Γ", "program": "dft", "known_error": "In our tests on six simple semiconductors and halides, the electrons' coupling lay within 20% of the value that follows from measurements in five (listed by Devreese, arXiv:cond-mat/0004497) and was half of it in CuCl (whose measured phonon we took from memory), and holes, edges of d or f bands and compounds of Pb, Bi or Po weren't tested."}, "notes": ["Masses are in electron masses, at the polar phonons' energy from each band edge, and α is the Fröhlich coupling. The model leaves out short-range forces, which can trap a carrier whatever its α.", "Here k is in the reciprocal vectors of the cell that is given."], "caution": "Some of these results are doubtful; see the notes after them.", "structure": {"cell": {"a": 9.181, "b": 6.844, "c": 11.704}, "sites": [["Ba", "4c", 0.0137, 0.25, 0.1918], ["Ba", "4c", 0.3457, 0.25, 0.9057], ["Ge", "4c", 0.1955, 0.25, 0.4608], ["Ge", "4c", 0.422, 0.25, 0.5908], ["Ge", "8d", 0.1933, 0.0647, 0.6482]], "relaxed_in": "r²SCAN", "starting_structure": "a calculated one from the Materials Project"}, "values": {"electron_frohlich_coupling": 0.635, "electron_polaron_binding_meV": 9.3, "electron_polaron_mass_m_e": 0.41, "hole_frohlich_coupling": 0.689, "hole_polaron_binding_meV": 10, "hole_polaron_mass_m_e": 0.49, "mean_longitudinal_polar_phonon_meV": 14}, "ground_state": {"method": "r²SCAN", "program": "dft", "energy_above_hull_meV_per_atom": 0, "magnetic_order": "none"}, "notes_on_the_results": {"notes": ["ε∞ is 11.53 and ε₀ is 18.7, and 1/ε∞ − 1/ε₀, as a mean over directions, is 0.0333. The longitudinal polar modes that screen most lie between 13 and 15 meV.", "Electrons, at the zone-boundary point k = (0, 0.5, 0.5): the conductivity mass is 0.36, and α uses ⟨√m⟩² = 0.38, over 2 bands. Summed over the polar modes, α is 0.63, and with a mean phonon of 14 meV the length √(ħ/2mω) is 26.2 Å. The polaron is bound by 9.3 meV, and its mass is 0.41. By direction and band, the masses run from about 0.18 to 0.72 or more, so one mass stands for them only roughly. Another valley at a point near k = (0, 0.46, 0), 0.06 eV further from the gap, is left out.", "Holes, at a point near k = (0, 0.33, 0): the conductivity mass is 0.43, and α uses ⟨√m⟩² = 0.45. Summed over the polar modes, α is 0.69, and with a mean phonon of 15 meV the length √(ħ/2mω) is 24.0 Å. The polaron is bound by 10.1 meV, and its mass is 0.49.", "With so narrow a calculated gap, ε∞ and a light band's mass can be far off, and the polarons' values with them.", "The remaining notes are on the crystal's structure and ground state.", "At its size, the gap in r²SCAN is typically 20 to 40% too narrow, by our tests, and can be under half the real one."]}, "run_times": {"this_property": ["r²SCAN DFPT Γ-point phonons, permittivity and Born charges with their ground state (24 atoms, 36 k-points, further k-points of its own for the field's response): 10 min on 16 vCPUs (AMD EPYC).", "r²SCAN single point with band energies, 4 runs (24 atoms, 36 k-points): from 13 s (bands at 8 k-points) to 74 s (bands at 98 k-points) on 16 vCPUs (AMD EPYC), summing to 2.4 min.", "Together these used 3.3 vCPU-hours."]}}